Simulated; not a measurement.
{"formula": "Ag3TaTe4", "space_group": "P-43m", "property": "lattice thermal conductivity", "of": {"temperature_K": 300}, "method": {"name": "the phonons' Boltzmann equation with three-phonon, four-phonon and isotope scattering, and wave-like tunnelling between branches, on forces from r²SCAN+rVV10", "program": "The DFT code, phono3py 4.13 and FourPhonon 1.3, with our own scripts for the force constants", "known_error": "In our test of r²SCAN near 300 K on 44 crystals that are bonded in three dimensions, it lay typically 13% above single crystals' measured values and 50% above polycrystals', and one in ten was off by a factor of 2."}, "notes": ["The crystal is taken as perfectly ordered, and any mixing of its elements on one kind of site, as in a solid solution, would usually lower the conductivity, and greatly if their masses differ widely.", "The conductivity is a mean over directions, for the perfect lattice as it is at 0 K, whether or not that survives to this temperature.", "The force constants were fitted to the forces in 78 randomly displaced supercells, with Born charges found by perturbation theory with r²SCAN.", "The strongest bonds set the cubic forces' share, which says little of a loosely held atom.", "The carriers' medians are weighted by the heat that each mode carries, and that of the free path needn't be the product of the other two. These medians follow whichever modes still carry the heat, so more scattering can raise them.", "Branches are counted from the lowest at each wavevector.", "The phonons' mesh has 1,331 wavevectors, and a listed mode's share of the heat is that of all its equivalent wavevectors together. The modes nearest Γ also stand for the longer waves that the mesh misses, so their shares, and those of the lowest frequencies, depend on the mesh. The four-phonon rates are sampled at random, so the lifetime and share of a mode that is scattered mostly that way can be far off.", "Tunnelling between branches is in the conductivity, and is left out of the shares of the heat and of the medians.", "Wavevectors q are in the reciprocal axes of the conventional cell.", "The values leave out spin–orbit coupling.", "The remaining notes are on the crystal's structure and ground state.", "r²SCAN+rVV10 puts Cu's and Ag's filled d levels too high, so such a compound's gap is typically 0.6 to 1.1 eV too narrow, and can close.", "With spin–orbit coupling a gap in r²SCAN+rVV10 is usually too narrow, so it needn't be nearer the real one than the gap without."], "values": {"conductivity_W_per_m_K": 2.5, "isotopically_pure_conductivity_W_per_m_K": 2.5, "conductivity_in_100_nm_grains_W_per_m_K": 1.2, "frequency_below_which_heat_is_carried_in_100_nm_grains_cm-1": {"50%": 23, "90%": 45}, "percent_of_heat_by_the_lowest_three_branches_in_100_nm_grains": 79, "lattice_thermal_diffusivity_mm2_per_s": 2.0, "isochoric_heat_capacity_MJ_per_m3_K": 1.25, "heat_carriers": {"median_free_path_nm": 92, "median_speed_km_per_s": 1.1, "median_lifetime_ps": 70, "percent_of_heat_capacity_that_carries_half_the_heat": 0.74}, "frequency_below_which_heat_is_carried_cm-1": {"50%": 17, "90%": 36}, "percent_of_heat_by_frequency_cm-1": {"0 to 10": 23, "10 to 15": 16, "15 to 20": 23, "20 to 25": 15, "25 to 30": 10, "30 to 35": 4, "35 to 40": 3, "40 to 45": 3, "over 45": 5}, "percent_of_heat_by_branch": {"1": 32, "2": 30, "3": 26, "4": 3, "5": 2, "6": 2, "7 to 24": 4}, "modes_that_carry_the_most_heat": [{"branch": 3, "at": "q = (1/11, 1/11, 0)", "equivalent_wavevectors": 12, "frequency_cm-1": 15, "speed_km_per_s": 2.1, "lifetime_ps": 150, "percent_of_heat": 6.4}, {"branch": 1, "at": "q = (1/11, 1/11, 0)", "equivalent_wavevectors": 12, "frequency_cm-1": 8, "speed_km_per_s": 1.1, "lifetime_ps": 530, "percent_of_heat": 6.3}, {"branch": 2, "at": "q = (1/11, 0, 0)", "equivalent_wavevectors": 6, "frequency_cm-1": 5, "speed_km_per_s": 1.1, "lifetime_ps": 1000, "percent_of_heat": 6.2}, {"branch": 1, "at": "q = (1/11, 0, 0)", "equivalent_wavevectors": 6, "frequency_cm-1": 5, "speed_km_per_s": 1.1, "lifetime_ps": 1000, "percent_of_heat": 6.2}, {"branch": 3, "at": "q = (1/11, 0, 0)", "equivalent_wavevectors": 6, "frequency_cm-1": 12, "speed_km_per_s": 2.5, "lifetime_ps": 150, "percent_of_heat": 5.1}, {"branch": 1, "at": "q = (2/11, 1/11, 0)", "equivalent_wavevectors": 24, "frequency_cm-1": 12, "speed_km_per_s": 1.0, "lifetime_ps": 210, "percent_of_heat": 3.2}, {"branch": 3, "at": "q = (1/11, 1/11, 1/11)", "equivalent_wavevectors": 8, "frequency_cm-1": 18, "speed_km_per_s": 2.1, "lifetime_ps": 120, "percent_of_heat": 2.8}, {"branch": 2, "at": "q = (2/11, 1/11, 0)", "equivalent_wavevectors": 24, "frequency_cm-1": 14, "speed_km_per_s": 1.4, "lifetime_ps": 89, "percent_of_heat": 2.7}], "heat_capacity_weighted_anharmonic_linewidth_percent_of_frequency": 2.1, "cubic_forces_at_classical_thermal_displacements_percent_of_harmonic": 21, "four_phonon_percent_of_heat_carrying_phonons_scattering": 28, "tunnelling_percent_of_conductivity": 2}, "structure": {"cell": {"a": 6.352}, "sites": [["Ag", "3c", 0, 0.5, 0.5], ["Ta", "1b", 0.5, 0.5, 0.5], ["Te", "4e", 0.2548, 0.2548, 0.2548]], "relaxed_in": "r²SCAN+rVV10", "starting_structure": "a calculated one, made by putting other elements into a structure from the Materials Project or the Crystallography Open Database and relaxing it with the learned potential PET-OMat"}, "ground_state": {"method": "r²SCAN+rVV10", "program": "dft", "energy_above_hull_meV_per_atom": 0, "magnetic_order": "none"}, "notes_on_the_results": {"notes": ["The conductivity would be 46% higher without four-phonon scattering, and 1% lower in the relaxation-time approximation.", "Our own correction for the longest sound waves, which phono3py's mesh samples poorly, gives 14% of the conductivity.", "The grains' walls are taken to scatter every phonon. The conductivity in grains includes 0.05 W/(m K) of tunnelling, which was calculated again with the walls' scattering added to the modes' widths.", "By the fitted force constants, the lowest optical mode at Γ is 34 cm⁻¹, with 56% of its kinetic energy on Ag and 44% on Te; and the lowest mode of the waves that double the cell, at X, is 17 cm⁻¹, moving the atoms mostly across the wavevector, with 50% of its kinetic energy on Te, 36% on Ag and 15% on Ta. Under 40 cm⁻¹ the fit can be off by tens of cm⁻¹, and can hide a weak instability. A mode can be low because its atoms are heavy, so these shares needn't show which atom is held most loosely.", "A separate calculation of its harmonic spectrum, by frozen waves, found no imaginary mode at its own wavevectors.", "The remaining notes are on the crystal's structure and ground state.", "The crystal's relaxation began in space group Cmm2 with 8 atoms in the primitive cell, and ended within 0.03 Å of the higher symmetry of space group P-43m."]}, "run_times": {"this_property": ["Drawing of randomly displaced supercells: 1 s on 4 vCPUs (AMD EPYC).", "r²SCAN+rVV10 single point, 58 runs: from 9 s (32 atoms, 6 k-points) to 29 s (40 atoms, 18 k-points) on 16 vCPUs (AMD EPYC), summing to 14 min.", "r²SCAN+rVV10 single point, 24 runs: from 17 s (24 atoms, 2×2×2 k-mesh) to 25 s (32 atoms, 4 k-points) on 4 vCPUs (AMD EPYC), summing to 8.1 min.", "r²SCAN DFPT permittivity and Born charges with their ground state (8 atoms, 54 k-points, 288-point k-mesh for the field's response in a reduced basis): 3.7 min on 16 vCPUs (AMD EPYC).", "phono3py and FourPhonon, phonon Boltzmann transport with three-phonon scattering and randomly sampled four-phonon processes, after a fit of force constants to given forces (8 atoms, 1,331 three-phonon q-points): 72 s on 16 vCPUs (AMD EPYC).", "Together these used 5.7 vCPU-hours."]}}